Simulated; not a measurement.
{"formula": "Li3PaSe4", "space_group": "P2/c", "property": "refractive index and optical absorption", "method": {"name": "r²SCAN by independent particles, moved to HSE06's gap, without excitons, local fields, phonons or spin–orbit coupling", "program": "dft", "known_error": "In our tests on 54 crystals with direct gaps over 1.2 eV, it missed the refractive index measured below the gap by 3% on average, while Abbe numbers were about a quarter too high, and absorption near the edge was often only half the measured."}, "notes": ["If p, d or f levels of Pa form a band edge, spin–orbit coupling mixes them, which can brighten a weak or forbidden transition, though not one that parity forbids, and can shrink the spread between polarisations. r²SCAN misplaces the f levels of Pa, so the transitions from or to them are unreliable.", "The onsets share the error of HSE06's gap. In our three tests on gaps that end in an empty f level, HSE06 without spin–orbit coupling lay 0 to 1.1 eV above the measured optical gap.", "Coordinates of k are in the reciprocal axes of the conventional cell.", "The remaining notes are on the crystal's structure and ground state.", "Few compounds of Pa have been made, so a missing competing phase is likelier than usual.", "The gap in r²SCAN is typically 20 to 30% too narrow, by our tests.", "With spin–orbit coupling a gap in r²SCAN is usually too narrow, so it needn't be nearer the real one than the gap without."], "caution": "Some of these results are doubtful; see the notes after them.", "values": {"refractive_index_at_long_wavelengths": 2.57, "electronic_permittivity": 6.61, "refractive_index_at_589_nm": 2.93, "refractive_index_at_589_nm_by_polarisation": {"along a": 2.83, "along b": 2.95, "perpendicular to the ab plane": 3.02}, "birefringence_at_long_wavelengths": 0.119, "birefringence_at_589_nm": 0.192, "abbe_number": null, "onset_of_direct_absorption_at_1_per_μm_eV": 2.31, "onset_above_band_gap_eV": 0.05, "onset_of_direct_absorption_at_10_per_μm_eV": 2.51, "direct_absorption_at_589_nm_per_μm": 0, "efficiency_of_an_ideal_solar_cell_0.5_μm_thick_by_direct_absorption_percent": 15.6}, "structure": {"cell": {"a": 6.823, "b": 7.975, "c": 6.961, "beta": 110.09}, "sites": [["Li", "2e", 0, 0.1043, 0.25], ["Li", "2e", 0, 0.6425, 0.25], ["Li", "2f", 0.5, 0.8845, 0.25], ["Pa", "2f", 0.5, 0.3545, 0.25], ["Se", "4g", 0.2454, 0.1246, 0.0071], ["Se", "4g", 0.2581, 0.3856, 0.4997]], "relaxed_in": "r²SCAN", "starting_structure": "a calculated one from the Alexandria database"}, "ground_state": {"method": "r²SCAN", "program": "dft", "energy_above_hull_meV_per_atom": 0, "magnetic_order": "none"}, "notes_on_the_results": {"notes": ["Every transition is moved up by 0.68 eV, which makes the least direct gap 2.30 eV, as in HSE06. The band gap in HSE06 is 2.26 eV, and without phonons nothing is absorbed between the two.", "The transition across r²SCAN's least direct gap, at a point near k = (0, 0.11, 0), is weak: its Kane energy 2|p|²/m is 0.06 eV, as a mean over polarisations. The first transition at that point whose mean Kane energy is 1 eV or more lies 2.49 eV higher.", "Some polarisation reaches 1 per μm at 2.30 eV, and at 2.40 eV all of them do, a spread of 0.11 eV. The first polarisation lies at 53° from c and the last at 29° from a, 86° apart.", "Up to 9 eV, the mean ε₂, smoothed by 0.1 eV, has peaks of 6.1 at 3.1 eV, 7.2 at 5.3 eV and 8.8 at 7.7 eV.", "The mean index rises by 0.5191 from 656 to 486 nm, for an Abbe number of 3.7, which doesn't count, since the crystal absorbs at or near those wavelengths.", "Sunlight (AM1.5G) offers 9.6 mA/cm² above the band gap of 2.26 eV, of which a film 500 nm thick on a mirror, with no reflection at its front, absorbs 8.7. With only the radiative loss of a perfect absorber with that gap, a film's efficiency would be 15.6%.", "Spin–orbit coupling, which is left out, narrows the least direct gap by 0.16 eV, and may move the onsets by as much."]}, "run_times": {"this_property": ["HSE06 single point with band energies (16 atoms, 36 k-points, bands at 11 k-points): 5.6 min on 16 vCPUs (Intel Xeon).", "r²SCAN single point with independent-particle optics (16 atoms, 48 k-points, 177 bands, k·p interpolation between the k-points): 2.5 min on 4 vCPUs (Intel Xeon).", "r²SCAN single point with independent-particle optics (16 atoms, 48 k-points, 1 k-point for the optics, 51 empty bands): 49 s on 4 vCPUs (Intel Xeon).", "Together these used 1.7 vCPU-hours."]}}